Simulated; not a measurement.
{"formula": "Rb5KH6", "space_group": "C2/m", "property": "band gap", "method": {"name": "HSE06, without phonons or spin–orbit coupling, but for the values that name the coupling", "program": "dft", "known_error": "In our tests on 150 semiconductors to which it gave 1 to 4 eV, HSE06 missed the measured gap by 0.3 eV on average, and was up to about 1 eV too narrow in ionic ones."}, "notes": ["Coordinates of k are in the reciprocal axes of the conventional cell."], "values": {"band_gap_eV": 3.97, "gap_type": "direct", "valence_top_at": "Γ", "conduction_bottom_at": "Γ", "least_direct_gap_eV": 3.97, "band_gap_with_spin_orbit_eV": 3.97}, "structure": {"cell": {"a": 7.22, "b": 12.505, "c": 7.216, "beta": 109.48}, "sites": [["Rb", "2a", 0, 0, 0], ["Rb", "4g", 0, 0.3335, 0], ["Rb", "4h", 0, 0.1668, 0.5], ["K", "2d", 0, 0.5, 0.5], ["H", "4i", 0.2571, 0, 0.7442], ["H", "8j", 0.2444, 0.3377, 0.7461]], "relaxed_in": "r²SCAN+rVV10", "starting_structure": "a calculated one from the Alexandria database"}, "ground_state": {"method": "r²SCAN+rVV10", "program": "dft", "energy_above_hull_meV_per_atom": 3, "band_gap_eV": 3.3, "magnetic_order": "none"}, "notes_on_the_results": {"notes": ["The valence bands are as high at the zone-boundary point k = (0.5, 0.5, −0.5), to within 0.01 eV.", "Spin–orbit coupling doesn't change the gap in r²SCAN on this structure, and so is taken not to change HSE06's."]}, "run_times": {"this_property": ["HSE06 single point with band energies (12 atoms, 3×3×3 k-mesh, bands at 5 k-points): 18 s on 16 vCPUs (Intel Xeon).", "r²SCAN single point, 2 runs (12 atoms): 8 s (36 k-points) and 12 s (5×5×5 k-mesh) on 4 vCPUs (Intel Xeon).", "r²SCAN single point with band energies (12 atoms, 36 k-points, bands at 83 k-points): 12 s on 16 vCPUs (Intel Xeon).", "r²SCAN single point with band energies (12 atoms, 36 k-points, bands at 33 k-points): 9 s on 4 vCPUs (Intel Xeon).", "r²SCAN+SOC single point with band energies (12 atoms, 36 k-points, with a search for the band edges over many further k-points): 6 s on 16 vCPUs (AMD EPYC).", "Together these used 12 vCPU-minutes.", "Of these, the runs added for a study of the band edges with spin–orbit coupling (methods run: r²SCAN, r²SCAN+SOC) used 6.7 vCPU-minutes.", "A calculation may also rest on runs that weren't added for it."]}}